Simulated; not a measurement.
{"formula": "TlLuGeS3", "space_group": "P2_1/m", "property": "relaxed structure and formation energy", "method": {"name": "r²SCAN+rVV10", "program": "our DFT code"}, "notes": ["A learned potential took the relaxation's first steps, and DFT finished it. No distortion of lower symmetry was looked for, except any that an order of spins or orbitals brings, so the crystal may be unstable against one.", "The values with spin–orbit coupling rest on a further run, with no atom moved. All the others leave it out. In our tests on six compounds, our DFT code and VASP differed by 0.01 eV per atom on average in the coupling's effect on the formation energy.", "The hull is built from a list of measured and predicted phases of these elements, in the same method. Most of those were relaxed by a learned potential and then loosely by DFT, which in a few left the potential's cell as it was.", "Without spin–orbit coupling, which lowers free atoms of Tl, Pb, Bi and Po, the cohesive energy is too high.", "A label such as S1 counts that element's sites, in the structure's order.", "Our list of phases has no other structure of this formula, so none was compared.", "The gap in r²SCAN+rVV10 is typically 20 to 30% too narrow, by our tests."], "structure": {"cell": {"a": 8.069, "b": 3.79, "c": 10.435, "beta": 107.49}, "sites": [["Tl", "2e", 0.2402, 0.25, 0.2758], ["Lu", "2e", 0.6392, 0.25, 0.1538], ["Ge", "2e", 0.1393, 0.25, 0.5594], ["S", "2e", 0.1161, 0.25, 0.7772], ["S", "2e", 0.6053, 0.25, 0.8945], ["S", "2e", 0.6571, 0.25, 0.4153]], "relaxed_in": "r²SCAN+rVV10", "before_relaxation": {"source": "a calculated one from the Open Quantum Materials Database", "space_group": "P2_1/m", "cell": {"a": 8.234, "b": 3.84, "c": 10.549, "beta": 107.46}, "sites": [["Tl", "2e", 0.2373, 0.25, 0.2704], ["Lu", "2e", 0.6379, 0.25, 0.1536], ["Ge", "2e", 0.1412, 0.25, 0.5625], ["S", "2e", 0.1216, 0.25, 0.7814], ["S", "2e", 0.6017, 0.25, 0.8946], ["S", "2e", 0.6582, 0.25, 0.4135]]}}, "values": {"formation_energy_eV_per_atom": -1.199, "energy_above_hull_meV_per_atom": 33, "cohesive_energy_eV_per_atom": 4.57, "band_gap_eV": 1.24, "gap_is_direct": false, "least_direct_gap_eV": 1.5, "density_g_per_cm3": 5.98, "volume_Å3_per_atom": 25.36, "magnetic_order": "none", "formation_energy_with_spin_orbit_eV_per_atom": -1.171, "band_gap_with_spin_orbit_eV": 1.22, "least_direct_gap_with_spin_orbit_eV": 1.48, "dimensions_of_bonding": 3, "is_polar": false, "nearest_neighbours_Å": {"Ge–S": 2.34, "Lu–S": 2.64, "Tl–S": 3.1}, "neighbours": {"Tl": "7 S at 3.10 to 3.61 Å, 1 Ge at 3.30 Å, 2 Tl at 3.79 Å and 1 Lu at 3.80 Å", "Lu": "6 S (1 at 2.64, 4 at 2.67 and 1 at 2.69 Å) [LuS₆ octahedron, angles 85 to 97°]", "Ge": "3 S (1 at 2.34 and 2 at 2.47 Å), 2 Ge at 2.92 Å and 1 Tl at 3.30 Å", "S1": "1 Ge at 2.34 Å, 2 Lu at 2.67 Å and 2 Tl at 3.35 Å", "S2": "3 Lu (1 at 2.64 and 2 at 2.67 Å) and 2 Tl at 3.10 Å", "S3": "2 Ge at 2.47 Å, 1 Lu at 2.69 Å and 3 Tl (1 at 3.24 and 2 at 3.61 Å)"}, "shortest_distances_of_other_pairs_Å": {"Lu–Ge": 3.54, "Lu–Lu": 3.79}, "lowest_mixture_of_other_formulas": [{"formula": "Tl2Ge2S5", "space_group": "C2/c", "share_of_atoms": 0.375, "formation_energy_eV_per_atom": -0.485, "structure_is_from": "the Materials Project"}, {"formula": "TlLuS2", "space_group": "R-3m", "share_of_atoms": 0.333, "formation_energy_eV_per_atom": -1.69, "structure_is_from": "the Materials Project"}, {"formula": "Lu2S3", "space_group": "Fddd", "share_of_atoms": 0.208, "formation_energy_eV_per_atom": -2.335, "structure_is_by_analogy": true}, {"formula": "Ge", "share_of_atoms": 0.083}], "energy_above_that_mixture_meV_per_atom": 33}, "notes_on_the_results": {"notes": ["Through its 7 S, Tl shares faces with 2 Tl and 1 Lu, edges with 2 Tl, 1 Lu and 1 Ge, and corners with 8 Lu and 6 Ge. Through its 6 S, Lu shares a face with 1 Tl, edges with 1 Tl, 4 Lu and 2 Ge, and corners with 8 Tl. Through its 3 S, Ge shares edges with 1 Tl and 2 Lu, and corners with 6 Tl and 2 Ge (Ge–S–Ge 100°).", "The formation energy is relative to hcp Tl, hcp Lu (ferromagnetic in r²SCAN+rVV10, unlike the real metal; the moments lower that metal by about 25 meV per Lu atom), diamond Ge and orthorhombic S₈.", "No moments survive from a start with parallel spins.", "The band gap is indirect, from a point near k = (0.5, 0.11, −0.5) to a point near k = (0.29, 0, 0.11). The least direct gap lies at the zone-boundary point k = (0.5, 0, −0.5). Here k is in the reciprocal axes of the conventional cell."], "on_the_method": {"known_error": "On compounds with a large volume per atom in our tests, it missed measured formation enthalpies by 0.06 eV per atom and volumes by 1.7% on average. Its competing phases and elements may have used any of our builds. Put on one zero, their energies agreed within 0.13 meV per atom in nine of ten, but about one magnetic run in fifty ended in another state."}}, "run_times": {"relaxation_and_ground_state": ["The learned potential PET-MAD, first guess at the structure, which DFT may not use (12 atoms): 13 s on 4 vCPUs (Intel Xeon).", "Our DFT code, r²SCAN+rVV10 single point, 2 runs (12 atoms): 12 s (24 k-points) and 19 s (30 k-points, spin-polarised) on 4 vCPUs (Intel Xeon).", "Our DFT code, r²SCAN+rVV10 relaxation, 2 runs (12 atoms): 10 s (30 k-points, 7 steps) and 10 s (120 k-points, 2 steps) on 16 vCPUs.", "Our DFT code, r²SCAN+rVV10 single point with band energies, 2 runs (12 atoms, 36 k-points): 7 s (bands at 59 k-points) and 13 s (bands at 69 k-points) on 16 vCPUs (Intel Xeon).", "Our DFT code, r²SCAN+rVV10 single point with band energies (12 atoms, 36 k-points, bands at 19 k-points): 18 s on 4 vCPUs (Intel Xeon).", "Our DFT code, r²SCAN+rVV10+SOC single point with band energies (12 atoms, 24 k-points, bands at 14 k-points): 10 s on 16 vCPUs (Intel Xeon).", "Together these used 17 vCPU-minutes."]}}